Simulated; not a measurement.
{"formula": "Ba4InSbO8", "space_group": "Cmmm", "property": "lattice thermal conductivity", "of": {"temperature_K": 600}, "method": {"name": "the phonons' Boltzmann equation with three-phonon, four-phonon and isotope scattering, and wave-like tunnelling between branches, on forces from r²SCAN", "program": "The DFT code, phono3py 4.13 and FourPhonon 1.3, with our own scripts for the force constants", "known_error": "In our test of r²SCAN near 300 K on 7 crystals with such strongly damped phonons, it was typically a factor of 1.4 from the measured value, and mostly too low."}, "notes": ["The crystal is taken as perfectly ordered, and any mixing of its elements on one kind of site, as in a solid solution, would usually lower the conductivity, and greatly if their masses differ widely.", "The conductivity is a mean over directions, for the perfect lattice as it is at 0 K, whether or not that survives to this temperature.", "The force constants were fitted to the forces in 100 randomly displaced supercells, with Born charges found by perturbation theory with r²SCAN.", "The strongest bonds set the cubic forces' share, which says little of a loosely held atom.", "The carriers' medians are weighted by the heat that each mode carries, and that of the free path needn't be the product of the other two. These medians follow whichever modes still carry the heat, so more scattering can raise them.", "Branches are counted from the lowest at each wavevector.", "The phonons' mesh has 486 wavevectors, and a listed mode's share of the heat is that of all its equivalent wavevectors together. The modes nearest Γ also stand for the longer waves that the mesh misses, so their shares, and those of the lowest frequencies, depend on the mesh. The four-phonon rates are sampled at random, so the lifetime and share of a mode that is scattered mostly that way can be far off.", "Tunnelling between branches is in the conductivity, and is left out of the shares of the heat and of the medians.", "An element's sites are numbered in the order in which the structure lists them.", "Wavevectors q are in the reciprocal axes of the conventional cell. After ≡ comes the shortest equivalent one.", "The values leave out spin–orbit coupling.", "The remaining notes are on the crystal's structure and ground state.", "The gap in r²SCAN is typically 20 to 30% too narrow, by our tests."], "caution": "Some of these results are doubtful; see the notes after them.", "values": {"conductivity_W_per_m_K": 1.8, "conductivity_by_axis_W_per_m_K": {"a": 1.9, "b": 1.6, "c": 1.9}, "isotopically_pure_conductivity_W_per_m_K": 1.8, "conductivity_in_100_nm_grains_W_per_m_K": 1.5, "conductivity_by_axis_within_one_100_nm_grain_W_per_m_K": {"a": 1.7, "b": 1.3, "c": 1.6}, "frequency_below_which_heat_is_carried_in_100_nm_grains_cm-1": {"50%": 58, "90%": 346}, "percent_of_heat_by_the_lowest_three_branches_in_100_nm_grains": 60, "lattice_thermal_diffusivity_mm2_per_s": 0.76, "isochoric_heat_capacity_MJ_per_m3_K": 2.38, "heat_carriers": {"median_free_path_nm": 12, "median_speed_km_per_s": 2.5, "median_lifetime_ps": 4.4, "percent_of_heat_capacity_that_carries_half_the_heat": 0.69}, "frequency_below_which_heat_is_carried_cm-1": {"50%": 52, "90%": 247}, "percent_of_heat_by_frequency_cm-1": {"0 to 50": 48, "50 to 100": 25, "100 to 150": 9, "150 to 200": 5, "200 to 250": 3, "250 to 300": 1, "300 to 350": 1, "350 to 400": 2, "400 to 450": 1, "450 to 500": 0, "over 500": 5}, "percent_of_heat_by_branch": {"1": 23, "2": 23, "3": 21, "4": 2, "5": 0, "6": 1, "7 to 42": 29}, "modes_that_carry_the_most_heat": [{"branch": 3, "at": "q = (1/9, 0, 0)", "equivalent_wavevectors": 2, "frequency_cm-1": 32, "speed_km_per_s": 4.9, "lifetime_ps": 20, "percent_of_heat": 4.1}, {"branch": 3, "at": "q = (0, 0, 1/9)", "equivalent_wavevectors": 2, "frequency_cm-1": 32, "speed_km_per_s": 5.0, "lifetime_ps": 18, "percent_of_heat": 3.6}, {"branch": 3, "at": "q = (1/9, 0, 1/9)", "equivalent_wavevectors": 4, "frequency_cm-1": 45, "speed_km_per_s": 4.8, "lifetime_ps": 9.1, "percent_of_heat": 3.2}, {"branch": 3, "at": "q = (1/9, 1/3, 0)", "equivalent_wavevectors": 4, "frequency_cm-1": 53, "speed_km_per_s": 4.8, "lifetime_ps": 6.8, "percent_of_heat": 2.8}, {"branch": 1, "at": "q = (1/9, 1/3, 1/9)", "equivalent_wavevectors": 8, "frequency_cm-1": 33, "speed_km_per_s": 2.5, "lifetime_ps": 10, "percent_of_heat": 2.1}, {"branch": 3, "at": "q = (1/9, 1/3, 1/9)", "equivalent_wavevectors": 8, "frequency_cm-1": 61, "speed_km_per_s": 4.6, "lifetime_ps": 3.1, "percent_of_heat": 2.1}, {"branch": 2, "at": "q = (0, 1/3, 0)", "equivalent_wavevectors": 2, "frequency_cm-1": 21, "speed_km_per_s": 2.4, "lifetime_ps": 27, "percent_of_heat": 1.9}, {"branch": 3, "at": "q = (0, 1/3, 0)", "equivalent_wavevectors": 2, "frequency_cm-1": 45, "speed_km_per_s": 5.2, "lifetime_ps": 5.8, "percent_of_heat": 1.9}], "heat_capacity_weighted_anharmonic_linewidth_percent_of_frequency": 6.3, "cubic_forces_at_classical_thermal_displacements_percent_of_harmonic": 23, "four_phonon_percent_of_heat_carrying_phonons_scattering": 22, "tunnelling_percent_of_conductivity": 22}, "structure": {"cell": {"a": 5.903, "b": 13.291, "c": 5.919}, "sites": [["Ba", "4i", 0, 0.3538, 0], ["Ba", "4j", 0, 0.1457, 0.5], ["In", "2a", 0, 0, 0], ["Sb", "2c", 0.5, 0, 0.5], ["O", "4i", 0, 0.1598, 0], ["O", "4j", 0, 0.348, 0.5], ["O", "8o", 0.2608, 0, 0.2641]], "relaxed_in": "r²SCAN", "starting_structure": "a calculated one from the Materials Project"}, "ground_state": {"method": "r²SCAN", "program": "dft", "energy_above_hull_meV_per_atom": 0, "magnetic_order": "none"}, "notes_on_the_results": {"notes": ["The conductivity would be 28% higher without four-phonon scattering, and 1% lower in the relaxation-time approximation.", "Our own correction for the longest sound waves, which phono3py's mesh samples poorly, gives 12% of the conductivity.", "The grains' walls are taken to scatter every phonon. The conductivity in grains includes 0.39 W/(m K) of tunnelling, which was calculated again with the walls' scattering added to the modes' widths. The values by axis within one grain include tunnelling.", "Tunnelling isn't calculated again for the mean values without four-phonon scattering and with one isotope of each element, but is held at 0.39 W/(m K).", "By the fitted force constants, the lowest optical mode at Γ is 65 cm⁻¹, moving the atoms mostly along c, with 68% of its kinetic energy on Ba (67% on Ba2) and 32% on O (16% on O1); and the lowest mode of the waves that double the cell, at the zone-boundary point q = (1, 0, 0) ≡ (0, 1, 0), is 48 cm⁻¹, moving the atoms mostly along c, with 55% of its kinetic energy on Ba (30% on Ba2 and 25% on Ba1), 15% on In, 15% on Sb and 14% on O. A mode can be low because its atoms are heavy, so these shares needn't show which atom is held most loosely.", "At 600 K its phonons are strongly damped. Heat then also shifts their frequencies, which is left out, and can change the value by a third or more.", "A separate calculation of its harmonic spectrum, by frozen waves, found no imaginary mode at its own wavevectors."]}, "run_times": {"this_property": ["Drawing of randomly displaced supercells: 2 s on 4 vCPUs (Intel Xeon).", "r²SCAN single point, 58 runs: from 7 s (70 atoms, 4 k-points) to 16 s (70 atoms, 6 k-points) on 16 vCPUs (AMD EPYC), summing to 11 min.", "r²SCAN single point, 46 runs: from 10 s (42 atoms, 6 k-points) to 25 s (42 atoms, 2×2×2 k-mesh) on 4 vCPUs (AMD EPYC), summing to 12 min.", "r²SCAN DFPT permittivity and Born charges with their ground state (14 atoms, 36 k-points, further k-points of its own for the field's response): 24 s on 4 vCPUs (AMD EPYC 9R45).", "phono3py and FourPhonon, phonon Boltzmann transport with three-phonon scattering and randomly sampled four-phonon processes, after a fit of force constants to given forces (14 atoms, 486 three-phonon q-points): 4.2 min on 16 vCPUs (AMD EPYC).", "Together these used 4.8 vCPU-hours."]}}